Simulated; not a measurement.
{"formula": "FrNaF2", "space_group": "P4/nmm", "property": "band gap", "method": {"name": "HSE06, without phonons or spin–orbit coupling, but for the values that name the coupling", "program": "dft"}, "notes": ["The change that spin–orbit coupling makes to the gap is from HSE06 made self-consistent with it.", "The remaining notes are on the crystal's structure and ground state.", "Nearly all the compounds of Fr from which the hull is built are copies of like elements' compounds, so a missing competing phase is likelier than usual."], "structure": {"origin_choice": 2, "cell": {"a": 4.345, "c": 8.673}, "sites": [["Fr", "2c", 0.25, 0.25, 0.3181], ["Na", "2c", 0.25, 0.25, 0.9236], ["F", "2a", 0.75, 0.25, 0], ["F", "2c", 0.25, 0.25, 0.6677]], "relaxed_in": "r²SCAN", "starting_structure": "a guess, made by putting other elements into another crystal's structure, with its cell estimated from like compounds, by learned potentials and a fit to DFT's volumes"}, "values": {"band_gap_eV": 6.88, "gap_type": "indirect", "valence_top_at": "A", "conduction_bottom_at": "Γ", "least_direct_gap_eV": 7.15, "least_direct_gap_at": "Γ", "band_gap_with_spin_orbit_eV": 6.62, "least_direct_gap_with_spin_orbit_eV": 6.78}, "ground_state": {"method": "r²SCAN", "program": "dft", "energy_above_hull_meV_per_atom": 20, "band_gap_eV": 5.8, "band_gap_with_spin_orbit_eV": 5.62, "magnetic_order": "none"}, "notes_on_the_results": {"on_the_method": {"known_error": "In our tests on 19 halides to which it gave over 6 eV, HSE06 was 2 eV narrower than the measured gap on average."}}, "run_times": {"this_property": ["HSE06 single point with band energies (8 atoms, 75 k-points, bands at 3 k-points): 7 s on 16 vCPUs (AMD EPYC).", "HSE06 single point (8 atoms, 32 k-points): 4 s on 16 vCPUs (AMD EPYC).", "HSE06+SOC single point (8 atoms, 32 k-points): 2.7 min on 16 vCPUs (Intel Xeon).", "Together these used 46 vCPU-minutes."]}}